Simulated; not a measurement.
{"formula": "Sr2AgAuSb2", "space_group": "P-6m2", "property": "optical response and colour of a metal", "method": {"name": "r²SCAN+rVV10", "program": "dft", "known_error": "In our tests on 21 metals, its reflectance near 633 nm missed the measured one by 4 percentage points in the median, but by 19 to 28 in copper, TiN and AuAl₂, and in an earlier test by 38 in VN."}, "notes": ["The spectrum is that of independent particles, without local fields or spin–orbit coupling. The free electrons' damping isn't calculated, but taken as 0.1 eV. The transitions between bands are smeared by 0.1 eV, and their lifetimes, which would smooth peaks and dips, are left out.", "A reflectance is a flat surface's at normal incidence, and the colour is that of its mirror reflection in daylight. They and ε are means over polarisations. The film is free-standing and has that mean ε, and the sunlight is AM1.5G. The sphere is far smaller than the wavelength, and a value for a range is a mean over photon energy."], "caution": "Some of these results are doubtful; see the notes after them.", "structure": {"cell": {"a": 4.728, "c": 8.628}, "sites": [["Sr", "2g", 0, 0, 0.251], ["Ag", "1c", "1/3", "2/3", 0], ["Au", "1f", "2/3", "1/3", 0.5], ["Sb", "1d", "1/3", "2/3", 0.5], ["Sb", "1e", "2/3", "1/3", 0]], "relaxed_in": "r²SCAN+rVV10", "starting_structure": "a calculated one from the Open Quantum Materials Database"}, "values": {"unscreened_plasma_energy_of_free_electrons_eV": null, "polarisation_of_plasmon_and_onset": "none, as they are those of the mean ε", "lowest_plasmon_eV": null, "interband_onset_eV": null, "reflectance_percent": {"450 nm": 51, "550 nm": 54, "633 nm": 48, "650 nm": 46}, "permittivity_at_633_nm": {"ε1": 27, "ε2": 13}, "interband_ε2": {"0.5 eV": 9.3, "0.75 eV": 4.9, "1 eV": 4.8, "1.25 eV": 4.6, "1.5 eV": 4.8, "2 eV": 16, "3 eV": 12, "5 eV": 6.1}, "colour_CIELAB": {"L*": 78, "a*": -4, "b*": 2, "C*": 4}, "sunlight_absorbed_by_an_opaque_piece_percent": 57, "daylight_through_a_10_nm_film_percent": 17, "width_of_hyperbolic_range_eV": 0.0, "absorption_of_a_small_sphere_in_water_um2_per_um3": {"400 to 700 nm": 11, "700 to 1350 nm": 1.5}, "mean_interband_ε2_from_800_to_2500_nm": 5.3}, "ground_state": {"method": "r²SCAN+rVV10", "program": "dft", "energy_above_hull_meV_per_atom": 1, "magnetic_order": "none"}, "notes_on_the_results": {"notes": ["In this method it is a semimetal, whose few free carriers depend on how the Fermi level is smeared. Their plasma energy comes out about 0.7 eV (0.9 across c and 0.3 along c), which is too rough to count as a value, and the plasmon gets none either.", "Up to 8 eV, the mean ε₂ of the transitions between bands has local peaks of 9.4 at 0.5 eV and 26 at 2.3 eV. It is already over 1 at 0.3 eV, the lowest energy that is looked at, so no onset is given.", "At 633 nm, depending on the polarisation, it reflects 47% across c and 51% along c, a contrast of 4 points.", "The absorption of a small sphere of it in water has no strong, clear peak between 0.5 and 5 eV, but rises to 75 μm² per μm³ by 5 eV. The sphere's plasmon needs ε₁ near −3.5 and a small ε₂.", "From 5.45 eV to 7.00 eV, ε₁ is negative for one polarisation and positive for another, and that is the widest of several such stretches. But to count as hyperbolic it has to be larger in size than ε₂ in both, and no such range is 0.05 eV wide. Within that stretch it comes nearest at 6.47 eV, where ε is −1.7 + 3.9i across c and 1.9 + 4.3i along c."]}, "run_times": {"this_property": ["r²SCAN+rVV10 single point with independent-particle optics (6 atoms, 405 k-points, 101 bands, k·p interpolation between the k-points): 60 s on 4 vCPUs (AMD EPYC)."]}}